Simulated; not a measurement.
{"formula": "La2CuIrO6", "space_group": "C2/m", "property": "refractive index and optical absorption", "method": {"name": "r²SCAN by independent particles, moved to HSE06's gap, without excitons, local fields, phonons or spin–orbit coupling", "program": "dft", "known_error": "We have no test on magnets, and in our tests on 54 other crystals with direct gaps over 1.2 eV, it missed the refractive index measured below the gap by 3% on average."}, "notes": ["Spin–orbit coupling, which is left out, may change the gap and this spectrum.", "The onsets share the error of HSE06's gap. In our tests on 44 magnetic insulators of 3d metals, HSE06 missed the measured gap, mostly an edge of absorption, by 0.7 eV on average, and was usually too wide.", "The remaining notes are on the crystal's structure and ground state.", "r²SCAN binds monovalent Cu in oxides too weakly against divalent Cu and the metal, by about 0.1 eV for each Cu atom in our test against measurement. So it makes Cu₂O unstable against CuO and Cu, though the real one is stable.", "The magnetic orders were compared without spin–orbit coupling, which is strong on Ir, and can change which is lowest.", "r²SCAN can choose the wrong magnetic order, or give one to a crystal that really has none."], "caution": "Some of these results are doubtful; see the notes after them.", "values": {"refractive_index_at_long_wavelengths": 2.65, "electronic_permittivity": 7.03, "refractive_index_at_589_nm": 3.15, "refractive_index_at_589_nm_by_polarisation": {"at 49° from a": 2.38, "at 16° from c": 3.26, "along b": 3.71}, "birefringence_at_long_wavelengths": 0.561, "birefringence_at_589_nm": 1.325, "abbe_number": null, "onset_of_direct_absorption_at_1_per_μm_eV": 1.6, "onset_above_band_gap_eV": 0.01, "onset_of_direct_absorption_at_10_per_μm_eV": 2.0, "direct_absorption_at_589_nm_per_μm": 21, "efficiency_of_an_ideal_solar_cell_0.5_μm_thick_by_direct_absorption_percent": 30.1}, "structure": {"cell": {"a": 10.28, "b": 5.374, "c": 5.461, "beta": 123.17}, "sites": [["La", "4i", 0.2536, 0, 0.7417], ["Cu", "2a", 0, 0, 0], ["Ir", "2d", 0, 0.5, 0.5], ["O", "4i", 0.2656, 0, 0.1805], ["O", "8j", 0.0579, 0.248, 0.3101]], "relaxed_in": "r²SCAN", "starting_structure": "a calculated one from the Alexandria database"}, "ground_state": {"method": "r²SCAN", "program": "dft", "energy_above_hull_meV_per_atom": 36, "magnetic_order": "antiferromagnetic", "kind_of_order_is_decided_in_this_method": false}, "notes_on_the_results": {"notes": ["Every transition is moved up by 1.29 eV, which makes the least direct gap 1.60 eV, as in HSE06. That is also its band gap, to within 0.02 eV.", "The transition across r²SCAN's least direct gap is forbidden or nearly so: its Kane energy 2|p|²/m is under 0.01 eV. No transition at that point up to 3.0 eV higher has a mean Kane energy of 1 eV.", "Some polarisation reaches 1 per μm at 1.60 eV, and at 1.95 eV all of them do, a spread of 0.34 eV. The first polarisation lies at 10° from c and the last perpendicular to the bc plane, 80° apart.", "Up to 9 eV, the mean ε₂, smoothed by 0.1 eV, has peaks of 9.6 at 2.4 eV, 3.2 at 3.8 eV and 4.4 at 5.7 eV.", "Light of 589 nm lies above the direct gap, so the index there is the real part of a complex one, which we haven't tested and which can change fast with the wavelength. The mean index doesn't rise from 656 nm to 486, where it is 3.11 and 1.85, so it has no Abbe number.", "Sunlight (AM1.5G) offers 25.9 mA/cm² above the band gap of 1.59 eV, of which a film 500 nm thick on a mirror, with no reflection at its front, absorbs 25.4. With only the radiative loss of a perfect absorber with that gap, a film's efficiency would be 30.1%. That is as uncertain as the absorption near the edge.", "The shift exceeds the gap that it corrects, so the strength of the absorption near the edge is uncertain. Where that absorption is strong, the index is uncertain too, even at long wavelengths. In a magnet one shift for all transitions is crude, and those within an ion's own shell, which colour many such crystals, are missing. If p, d or f levels of Ir form a band edge, spin–orbit coupling mixes them, which can brighten a weak or forbidden transition, though not one that parity forbids, and can shrink the spread between polarisations. r²SCAN misplaces the f levels of La, so the transitions from or to them are unreliable.", "HSE06 can hold up moments and open a false gap in a compound of a 4d or 5d metal that is really a metal, as many ruthenates and molybdates are.", "The remaining notes are on the crystal's structure and ground state.", "Another structure of this formula, one built by analogy with a form of La₂CuSnO₆, in space group P2_1/m, lies 20 meV per atom below the crystal.", "The magnetic order is undecided, since the lowest states are too close to rank with confidence.", "The gap depends on the order: in r²SCAN and on the same k-points, another state, with a net moment of 2.0 μB per formula unit, has no gap.", "Without a U, the gap in r²SCAN of a compound with moments on an open d shell can be several times too narrow."]}, "run_times": {"this_property": ["HSE06 single point with band energies (20 atoms, 32 k-points, bands at 5 k-points, spin-polarised): 48 s on 16 vCPUs (Intel Xeon).", "r²SCAN single point with independent-particle optics (20 atoms, 360 k-points, 180-point k-mesh for the optics, 209 bands, k·p interpolation between the k-points, spin-polarised): 3.2 min on 16 vCPUs (Intel Xeon).", "r²SCAN single point with independent-particle optics (20 atoms, 360 k-points, 1 k-point for the optics, 82 empty bands, spin-polarised): 37 s on 16 vCPUs (AMD EPYC).", "Together these used 74 vCPU-minutes."]}}